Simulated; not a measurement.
{"formula": "FeIrBr6", "space_group": "P-31c", "property": "lattice thermal conductivity", "of": {"temperature_K": 300}, "method": {"name": "the phonons' Boltzmann equation with three-phonon, four-phonon and isotope scattering but none by spins, and wave-like tunnelling between branches, on forces from r²SCAN+U+rVV10", "program": "The DFT code, phono3py 4.13 and FourPhonon 1.3, with our own scripts for the force constants", "known_error": "In our test of r²SCAN+rVV10 near 300 K on 14 crystals of layers or chains, and none of molecules, it was typically a factor of 1.4 from the measured value, and mostly too high. None of those was a metal or a magnet, or held hydrogen."}, "notes": ["The crystal is taken as perfectly ordered, and any mixing of its elements on one kind of site, as in a solid solution, would usually lower the conductivity, and greatly if their masses differ widely.", "The conductivity is a mean over directions, for the perfect lattice as it is at 0 K, whether or not that survives to this temperature.", "The force constants were fitted to the forces in 84 randomly displaced supercells, with Born charges found by perturbation theory with PBEsol+U, on the crystal as relaxed in that, with a U of 3.5 eV on Fe.", "Across weak bonds the value is the least sure: in three layered crystals, other random supercells moved it by 11 to 24%, and the ratio of the best direction to the worst by up to 37%.", "The forces are those of the antiferromagnetic state that was calculated, at 0 K. Heat that the spins carry is left out, and so is their scattering of phonons. That scattering would lower the lattice's part, above all where the spins are disordered. In our test at 300 K, MnF₂, MnO and MnTe, and NiO and Fe₂O₃ with a U, came out at 0.7 to 1.4 times their measured conductivities, but Cr₂O₃ at 3.4 times.", "The strongest bonds set the cubic forces' share, which says little of a loosely held atom.", "The carriers' medians are weighted by the heat that each mode carries, and that of the free path needn't be the product of the other two. These medians follow whichever modes still carry the heat, so more scattering can raise them.", "The carriers' speed along a direction is only its part that way, and the figures that name no direction are of the mean.", "Branches are counted from the lowest at each wavevector.", "The phonons' mesh has 405 wavevectors, and a listed mode's share of the heat is that of all its equivalent wavevectors together. The modes nearest Γ also stand for the longer waves that the mesh misses, so their shares, and those of the lowest frequencies, depend on the mesh.", "Tunnelling between branches is in the conductivity, and is left out of the shares of the heat and of the medians.", "The heat capacity and the diffusivity too are the vibrations' alone.", "Wavevectors q are in the reciprocal axes of the conventional cell.", "The values leave out spin–orbit coupling.", "The remaining notes are on the crystal's structure and ground state.", "In our tests on five chlorides and bromides, the gap in r²SCAN with a U was up to 1.5 eV too narrow.", "With spin–orbit coupling a gap in r²SCAN+U+rVV10 is usually too narrow, so it needn't be nearer the real one than the gap without.", "r²SCAN+U+rVV10 can choose the wrong magnetic order, or give one to a crystal that really has none."], "values": {"conductivity_W_per_m_K": 2.7, "conductivity_by_axis_W_per_m_K": {"a": 3.7, "b": 3.7, "c": 0.77}, "isotopically_pure_conductivity_W_per_m_K": 2.7, "conductivity_in_100_nm_grains_W_per_m_K": 1.9, "conductivity_by_axis_within_one_100_nm_grain_W_per_m_K": {"a": 2.7, "b": 2.7, "c": 0.51}, "frequency_below_which_heat_is_carried_in_100_nm_grains_cm-1": {"50%": 40, "90%": 82}, "percent_of_heat_by_the_lowest_three_branches_in_100_nm_grains": 43, "lattice_thermal_diffusivity_mm2_per_s": 1.8, "isochoric_heat_capacity_MJ_per_m3_K": 1.49, "heat_carriers": {"median_free_path_nm": 29, "median_speed_km_per_s": 1.6, "median_lifetime_ps": 15, "percent_of_heat_capacity_that_carries_half_the_heat": 2.3}, "heat_carriers_along_the_best_direction": {"median_speed_km_per_s": 1.3, "median_lifetime_ps": 15, "percent_of_heat_capacity_that_carries_half_the_heat": 1.5}, "heat_carriers_along_the_worst_direction": {"median_speed_km_per_s": 1.0, "median_lifetime_ps": 27, "percent_of_heat_capacity_that_carries_half_the_heat": 0.37}, "frequency_below_which_heat_is_carried_cm-1": {"50%": 35, "90%": 70}, "percent_of_heat_by_frequency_cm-1": {"0 to 20": 17, "20 to 30": 26, "30 to 40": 16, "40 to 50": 13, "50 to 60": 13, "60 to 70": 5, "70 to 80": 2, "80 to 90": 1, "90 to 100": 2, "over 100": 5}, "percent_of_heat_by_branch": {"1": 17, "2": 17, "3": 17, "4": 8, "5": 17, "6": 9, "7 to 48": 15}, "modes_that_carry_the_most_heat": [{"branch": 3, "at": "q = (1/9, 0, 1/5)", "equivalent_wavevectors": 12, "frequency_cm-1": 23, "speed_km_per_s": 2.9, "lifetime_ps": 31, "percent_of_heat": 4.7}, {"branch": 2, "at": "q = (1/9, 0, 1/5)", "equivalent_wavevectors": 12, "frequency_cm-1": 14, "speed_km_per_s": 1.8, "lifetime_ps": 66, "percent_of_heat": 4.0}, {"branch": 3, "at": "q = (1/9, 0, 0)", "equivalent_wavevectors": 6, "frequency_cm-1": 21, "speed_km_per_s": 3.1, "lifetime_ps": 38, "percent_of_heat": 4.0}, {"branch": 2, "at": "q = (1/9, 0, 0)", "equivalent_wavevectors": 6, "frequency_cm-1": 13, "speed_km_per_s": 1.9, "lifetime_ps": 91, "percent_of_heat": 3.5}, {"branch": 1, "at": "q = (1/9, 0, 1/5)", "equivalent_wavevectors": 12, "frequency_cm-1": 13, "speed_km_per_s": 1.6, "lifetime_ps": 48, "percent_of_heat": 2.1}, {"branch": 5, "at": "q = (2/9, 0, 1/5)", "equivalent_wavevectors": 12, "frequency_cm-1": 42, "speed_km_per_s": 2.7, "lifetime_ps": 14, "percent_of_heat": 1.5}, {"branch": 5, "at": "q = (1/9, 0, 2/5)", "equivalent_wavevectors": 12, "frequency_cm-1": 27, "speed_km_per_s": 2.1, "lifetime_ps": 20, "percent_of_heat": 1.4}, {"branch": 3, "at": "q = (0, 0, 1/5)", "equivalent_wavevectors": 2, "frequency_cm-1": 12, "speed_km_per_s": 2.1, "lifetime_ps": 100, "percent_of_heat": 1.3}], "heat_capacity_weighted_anharmonic_linewidth_percent_of_frequency": 1.2, "cubic_forces_at_classical_thermal_displacements_percent_of_harmonic": 18, "four_phonon_percent_of_heat_carrying_phonons_scattering": 7, "tunnelling_percent_of_conductivity": 3}, "structure": {"cell": {"a": 6.374, "c": 12.084}, "sites": [["Fe", "2a", 0, 0, 0.25], ["Ir", "2c", "1/3", "2/3", 0.25], ["Br", "12i", 0.0205, 0.3412, 0.1313]], "relaxed_in": "r²SCAN+U+rVV10 (U = 2.5 eV on Fe)", "starting_structure": "a calculated one, made by putting other elements into a structure from the Materials Project or the Crystallography Open Database and relaxing it with the learned potential PET-OMat"}, "ground_state": {"method": "r²SCAN+U+rVV10", "program": "dft", "energy_above_hull_meV_per_atom": 0, "magnetic_order": "antiferromagnetic"}, "notes_on_the_results": {"notes": ["The conductivity would be 8% higher without four-phonon scattering, and 7% lower in the relaxation-time approximation.", "Our own correction for the longest sound waves, which phono3py's mesh samples poorly, gives 9% of the conductivity.", "The grains' walls are taken to scatter every phonon. The conductivity in grains includes 0.09 W/(m K) of tunnelling, which was calculated again with the walls' scattering added to the modes' widths. The values by axis within one grain include tunnelling.", "Tunnelling isn't calculated again for the mean values without four-phonon scattering and with one isotope of each element, but is held at 0.09 W/(m K).", "By the fitted force constants, the lowest optical mode at Γ is 21 cm⁻¹, moving the atoms mostly perpendicular to c, with 64% of its kinetic energy on Br and 28% on Ir; and the lowest mode of the waves that double the cell, at A, is 15 cm⁻¹, moving the atoms mostly perpendicular to c, with 65% of its kinetic energy on Br and 27% on Ir. Under 40 cm⁻¹ the fit can be off by tens of cm⁻¹, and can hide a weak instability. A mode can be low because its atoms are heavy, so these shares needn't show which atom is held most loosely.", "A separate calculation of its harmonic spectrum, by frozen waves, found no imaginary mode at its own wavevectors."]}, "run_times": {"this_property": ["Drawing of randomly displaced supercells: 2 s on 4 vCPUs (AMD EPYC).", "r²SCAN+U+rVV10 single point, 65 runs (spin-polarised): from 44 s (80 atoms, 4 k-points) to 9.1 min (64 atoms, 2×2×2 k-mesh) on 4 vCPUs, summing to 2.4 h.", "r²SCAN+U+rVV10 single point, 3 runs (80 atoms, spin-polarised): from 4 s (4 k-points) to 5 s (6 k-points) on one H100 GPU, summing to 13 s.", "r²SCAN+U+rVV10 single point, 20 runs (spin-polarised): from 15 s (48 atoms, 6 k-points) to 99 s (80 atoms, 6 k-points) on 16 vCPUs, summing to 16 min.", "PBEsol+U single point, 2 runs (16 atoms, spin-polarised): 11 s (32 k-points) and 77 s (144 k-points) on 4 vCPUs.", "PBEsol+U relaxation, 2 runs (16 atoms, spin-polarised): 41 s (108 k-points, 2 steps) and 43 s (48 k-points, 7 steps) on 4 vCPUs (Intel Xeon 6975P-C).", "PBEsol+U single point with band energies, 2 runs (16 atoms, 108 k-points, spin-polarised): 39 s (bands at 24 k-points) and 2.6 min (bands at 55 k-points) on 4 vCPUs (Intel Xeon).", "PBEsol+U DFPT permittivity and Born charges with their ground state (16 atoms, 75 k-points, further k-points of its own for the field's response, spin-polarised): 5.4 min on 4 vCPUs (Intel Xeon 6975P-C).", "phono3py and FourPhonon, phonon Boltzmann transport with three-phonon scattering and randomly sampled four-phonon processes, after a fit of force constants to given forces (16 atoms, 405 three-phonon q-points): 2.2 min on 16 vCPUs (AMD EPYC).", "Together these used 15 vCPU-hours and 13 s of an H100."]}}